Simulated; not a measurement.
{"formula": "Ti5Si4", "space_group": "Pnma", "property": "surface energy and work function", "of": {"face": "(0 0 1)", "termination": "half a plane of Ti, with 2 Si at 0.20 Å, Si at 0.68 Å, Si at 0.92 Å, 4 Ti at 1.13 Å, 4 Ti at 2.13 Å, Si at 2.34 Å, Si at 2.57 Å, 2 Si at 3.06 Å, 2 Ti at 3.28 Å and 2 Si at 3.51 Å beneath it as cut"}, "method": {"name": "r²SCAN on a slab", "program": "dft", "known_error": "In our r²SCAN tests, work functions were 0.2 eV too low on average and up to 0.7 (37 faces of 16 crystals), and five elements' mean surface energies within 21% of measurement; compounds' are untested."}, "notes": ["The surface stress is rough: in our test on one face of a metal, it went from 0.8 to 1.9 N/m with the mesh and the thickness.", "The cut leaves half of one plane on each side, and a face that ends in a whole plane can have very different values.", "The slab is bare and stoichiometric. A learned potential (PET-OMat) chose its cut and starting positions, from which r²SCAN relaxed it. A reconstruction may have been missed, and no other thickness was tried."], "structure": {"cell": {"a": 6.488, "b": 12.638, "c": 6.62}, "sites": [["Ti", "4c", 0.1643, 0.25, 0.0039], ["Ti", "8d", 0.0019, 0.0958, 0.6768], ["Ti", "8d", 0.1594, 0.6261, 0.8271], ["Si", "4c", 0.0397, 0.25, 0.3926], ["Si", "4c", 0.2997, 0.25, 0.6426], ["Si", "8d", 0.1743, 0.0381, 0.0339]], "relaxed_in": "r²SCAN", "starting_structure": "a calculated one from the Materials Cloud three-dimensional crystals database, as copied in the data set Massive Atomic Diversity", "slab": {"atoms": 72, "thickness_A": 13.2, "surface_cell": {"a": 6.49, "b": 12.64, "gamma": 90.0}}}, "values": {"surface_energy_J_per_m2": 2.32, "work_function_eV": 4.17, "tensile_surface_stress_averaged_over_directions_N_per_m": 1.8, "outer_atoms_move_out_from_slab_middle_A": {"Ti": -0.04}}, "ground_state": {"method": "r²SCAN", "program": "dft", "energy_above_hull_meV_per_atom": 0, "magnetic_order": "none"}, "notes_on_the_results": {"notes": ["The cut breaks 29.3 Ti–Si (2.49 to 2.72 Å), 17.1 Ti–Ti (3.10 to 3.37 Å) and 4.9 Si–Si (2.36 to 2.50 Å) bonds per nm², for the two new faces together.", "Another cut of this face gives 2.37 J/m²."]}, "run_times": {"this_property": ["The learned potential PET-OMat, first guess at the structure, which DFT may not use (36 atoms): 11 s on 4 vCPUs (Intel Xeon).", "The learned potential PET-OMat, screening and relaxations of candidate slabs, 4 runs: from 59 s (at most 112 atoms, 1 face) to 4.0 min (at most 112 atoms, 12 faces) on 16 vCPUs (AMD EPYC), summing to 7.9 min.", "r²SCAN relaxation in a fixed cell, 4 runs (cell with vacuum): from 37 s (36 atoms, 36 k-points, 5 steps) to 2.4 min (72 atoms, 18 k-points, 6 steps) on 16 vCPUs, summing to 5.8 min.", "r²SCAN single point, 2 runs (36 atoms): 59 s (81 k-points, cell with vacuum) and 1.8 min (486 k-points) on 4 vCPUs (AMD EPYC 9R45).", "r²SCAN single point, 5 runs: from 47 s (36 atoms, 450 k-points) to 2.4 min (72 atoms, 45 k-points, cell with vacuum) on 16 vCPUs (AMD EPYC), summing to 7.1 min.", "Together these used 5.7 vCPU-hours.", "These runs were for 4 cuts of its faces together."]}}